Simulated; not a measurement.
{"formula": "Ba2MnWO6", "space_group": "Fm-3m", "property": "surface energy and band edges", "of": {"face": "(1 1 1)", "termination": "half a plane of Mn, with BaO3 at 1.24 Å beneath it as cut"}, "method": {"name": "r²SCAN+U (U = 1.7 eV on Mn and 3 eV on W) on a slab, with HSE06 for the band edges that are marked so", "program": "dft", "known_error": "Magnets with a gap are untested, and on ten faces of other crystals ionisation energies were on average 0.8 eV too low in r²SCAN and 0.4 eV off in HSE06, and up to 1.7 and 1.1 too low. No slab in those tests had a U."}, "notes": ["The slab was started in the crystal's magnetic order, and no other was tried at the face.", "The band edges are the crystal's own, and leave out the face's states in the gap.", "The moments are sizes, for each element's outermost atoms, however deep those lie. Each is within a sphere whose radius is about 0.4 of its atom's shortest bond, so a change in that bond at the face changes the value by that alone.", "The cut leaves half of one plane on each side, and a face that ends in a whole plane can have very different values.", "The cut breaks 20.5 Ba–O (2.91 Å) and 10.2 Mn–O (2.18 Å) bonds per nm², for the two new faces together.", "With a U, the d or f electrons at a face may have several states, and no other was sought.", "The slab is bare and stoichiometric. A learned potential (PET-OMat) chose its cut and starting positions, from which r²SCAN+U relaxed it, with its middle held. A reconstruction may have been missed.", "The values leave out spin–orbit coupling.", "The remaining notes are on the crystal's structure and ground state.", "In our tests on oxides of divalent Mn or Ni, the gap in r²SCAN with a U was mostly too narrow, by up to 1.8 eV.", "r²SCAN+U can choose the wrong magnetic order, or give one to a crystal that really has none."], "values": {"surface_energy_J_per_m2": 1.05, "ionisation_energy_eV": 3.52, "electron_affinity_eV": 1.09, "ionisation_energy_hse06_eV": 4.1, "electron_affinity_hse06_eV": 0.82, "gap_at_face_eV": 1.49, "filled_surface_states_above_valence_top_eV": 0.22, "empty_surface_states_below_conduction_bottom_eV": 0.72, "tensile_surface_stress_averaged_over_directions_N_per_m": -0.1, "outer_atoms_move_out_from_slab_middle_A": {"Mn": -0.44}, "moment_within_spheres_of_topmost_atoms_μB": {"Mn": 3.75}, "their_moment_within_spheres_in_the_crystal_μB": {"Mn": 4.24}}, "structure": {"cell": {"a": 8.223}, "sites": [["Ba", "8c", 0.25, 0.25, 0.25], ["Mn", "4a", 0, 0, 0], ["W", "4b", 0.5, 0.5, 0.5], ["O", "24e", 0.2656, 0, 0]], "relaxed_in": "r²SCAN+U (U = 1.7 eV on Mn and 3 eV on W)", "starting_structure": "a calculated one from the Materials Project", "slab": {"atoms": 120, "thickness_A": 28.5, "surface_cell": {"a": 5.81, "b": 10.07, "gamma": 90.0}}}, "ground_state": {"method": "r²SCAN+U", "program": "dft", "energy_above_hull_meV_per_atom": 0, "magnetic_order": "antiferromagnetic"}, "run_times": {"this_property": ["The learned potential PET-OMat, first guess at the structure, which DFT may not use (20 atoms): 9 s on 4 vCPUs (Intel Xeon).", "The learned potential PET-OMat, screening and relaxations of candidate slabs, 4 runs: from 93 s (at most 96 atoms, 1 face) to 4.5 min (at most 200 atoms, 2 faces) on 16 vCPUs, summing to 9.6 min.", "r²SCAN+U relaxation in a fixed cell, 8 runs (spin-polarised, cell with vacuum): from 59 s (60 atoms, 6 k-points, 5 steps) to 4.7 min (100 atoms, 6 k-points, 8 steps) on 16 vCPUs (AMD EPYC), summing to 20 min.", "r²SCAN+U single point, 14 runs (spin-polarised): from 17 s (40 atoms, 24 k-points) to 2.9 min (100 atoms, 8 k-points, cell with vacuum) on 16 vCPUs (AMD EPYC), summing to 20 min.", "r²SCAN+U single point, 2 runs (20 atoms, spin-polarised): 32 s (48 k-points) and 41 s (36 k-points) on 4 vCPUs (AMD EPYC).", "r²SCAN+U single point with band energies, 4 runs (spin-polarised, cell with vacuum): from 4.3 min (120 atoms, 4 k-points, bands at 14 k-points) to 6.7 min (100 atoms, 8 k-points, bands at 18 k-points) on 16 vCPUs (AMD EPYC), summing to 21 min.", "r²SCAN+U single point with band energies (20 atoms, 36 k-points, bands at 1 k-point, spin-polarised): 24 s on 4 vCPUs (AMD EPYC).", "HSE06 single point with band energies (20 atoms, 36 k-points, bands at 1 k-point, spin-polarised): 37 s on 16 vCPUs (AMD EPYC).", "HSE06 single point, 2 runs (80 atoms, spin-polarised, cell with vacuum): 87 min (6 k-points) and 2.1 h (4 k-points) on 32 vCPUs (AMD EPYC).", "HSE06 single point, unfinished, 2 runs (60 atoms, 6 k-points, spin-polarised, cell with vacuum): 5.0 h each on 16 vCPUs (AMD EPYC).", "Together these used 294 vCPU-hours.", "These runs were for 4 cuts of its faces together."]}}